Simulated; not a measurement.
{"formula": "Cs4La3AcTe8", "space_group": "R-3m", "property": "orbital make-up of the electronic states", "method": {"name": "r²SCAN+rVV10, with Löwdin's projections of the states", "program": "our DFT code", "known_error": "In our tests on 61 crystals, our DFT code and VASP agreed within 0.05 eV on a centre and 1 point on a share nine times in ten, but another choice of orbitals often changes a share by 10 to 60% of itself, and typically moves a centre by 0.1 eV, or by 0.3 for an early metal's d and 0.7 for a metal's p."}, "notes": ["Our DFT code projects the states on free atoms' orbitals, made orthogonal by Löwdin's method, and our own script averages over energy, so counts and shares are approximate.", "A shell's centre is the mean energy of the middle 80% of its filled states, over all its element's atoms, and its marks are the means around their 10% and 90% points. Its count includes its share of the bonds, so a formally empty shell has one too.", "Energies are from the valence-band top, and states are counted down to −12 eV, or −17 for Cs 5p, La 5d, Ac 6d, Te 5s and Te 5p. A shell may have gaps between its marks, so its centre is a mean and needn't be a level. Weight in a distant band can pull a mark far out, and the centre too.", "The shares of the highest filled and the lowest empty state are means over any states that are degenerate with them. Those within 0.3 eV can differ, since a flatter band nearby can outweigh that state.", "The rest of the states lies in shells that aren't named, such as most elements' outer s, or in no orbital, as between the atoms. Most metals' empty p shells aren't projected on, so their neighbours' counts and shares take in part of that weight.", "The empty d shell of Cs isn't projected on, so the other atoms' shares take in part of that weight.", "The d shells of La and Ac are wide enough to take in part of the neighbours' states, so their weight in the filled states can be too high.", "The f shell of La is empty in the free atom, so its count is mixed in from other states, and its weight in the filled states depends much on the projection.", "The f shell of Ac is empty in the free atom, so its count is mixed in from other states, and its weight in the filled states depends much on the projection.", "r²SCAN puts the empty f levels of La too low, so their share of the lowest empty states can be too high.", "These states are calculated without spin–orbit coupling, which would split Cs 5p and Te 5p.", "The remaining notes are on the crystal's structure and ground state.", "The gap in r²SCAN+rVV10 is typically 20 to 30% too narrow, by our tests.", "With spin–orbit coupling a gap in r²SCAN+rVV10 is usually too narrow, so it needn't be nearer the real one than the gap without."], "values": {"filled_shells": {"Cs 5p": {"electrons_per_atom": 6.0, "centre_eV": -8.18, "lower_mark_eV": -8.5, "upper_mark_eV": -8.0}, "La 5d": {"electrons_per_atom": 1.8, "centre_eV": null, "lower_mark_eV": null, "upper_mark_eV": -0.8}, "La 4f": {"electrons_per_atom": 0.2, "centre_eV": -0.61, "lower_mark_eV": -2.5, "upper_mark_eV": -0.2}, "Ac 6d": {"electrons_per_atom": 1.9, "centre_eV": null, "lower_mark_eV": null, "upper_mark_eV": -0.8}, "Ac 5f": {"electrons_per_atom": 0.4, "centre_eV": -1.93, "lower_mark_eV": -9.5, "upper_mark_eV": -0.3}, "Te 5s": {"electrons_per_atom": 1.7, "centre_eV": -9.62, "lower_mark_eV": -9.9, "upper_mark_eV": -8.8}, "Te 5p": {"electrons_per_atom": 4.8, "centre_eV": -1.1, "lower_mark_eV": -2.0, "upper_mark_eV": -0.4}}, "shares_within_0.3_eV_of_the_valence_band_top_percent": {"Te 5p": 88, "La 4f": 4, "Ac 5f": 2, "La 5d": 2, "Ac 6d": 1, "the rest": 3}, "shares_within_0.3_eV_of_the_conduction_band_bottom_percent": {"La 5d": 55, "Ac 6d": 15, "Te 5p": 6, "La 4f": 3, "the rest": 21}, "shares_of_the_highest_filled_state_percent": {"Te 5p": 89, "La 4f": 6, "Ac 5f": 3, "the rest": 1}, "shares_of_the_lowest_empty_state_percent": {"La 5d": 58, "Ac 6d": 14, "Te 5p": 5, "the rest": 23}}, "structure": {"cell": {"a": 9.529, "c": 26.588}, "sites": [["Cs", "3a", 0, 0, 0], ["Cs", "9e", 0.5, 0, 0], ["La", "9d", 0.5, 0, 0.5], ["Ac", "3b", 0, 0, 0.5], ["Te", "6c", 0, 0, 0.2325], ["Te", "18h", 0.1633, 0.8367, 0.0997]], "relaxed_in": "r²SCAN+rVV10", "starting_structure": "a calculated one from the Alexandria database"}, "ground_state": {"method": "r²SCAN+rVV10", "program": "our DFT code", "energy_above_hull_meV_per_atom": 2, "magnetic_order": "none"}, "notes_on_the_results": {"notes": ["Part of La 5d lies far down, among the s bands, which pull its lower mark down to −8.0 eV, and can pull its centre too, which comes out at −1.85 eV, so neither is given as a value.", "Part of Ac 6d lies far down, among the s bands, which pull its lower mark down to −9.7 eV, and can pull its centre too, which comes out at −2.34 eV, so neither is given as a value.", "The highest energy at which Cs 5p holds most of the states is −7.80 eV, and the next band begins 5.30 eV above that."]}, "run_times": {"this_property": ["Our DFT code, r²SCAN+rVV10 single point with density of states (16 atoms, 4×4×4 k-mesh, 7×7×7 k-mesh for the density of states): 98 s on 16 vCPUs (Intel Xeon)."]}}